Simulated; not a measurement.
{"formula": "ScTe", "space_group": "P6_3/mmc", "property": "electric field gradients and quadrupole couplings", "method": {"name": "r²SCAN", "program": "dft", "known_error": "In our tests on 74 crystals, 83 quadrupole couplings of various elements lay typically 10% from the measured ones, and within 25% four times in five, though small ones can be far off."}, "notes": ["The gradients are for atoms at rest. Vzz is the tensor's principal value of largest size. A coupling is the size of eQVzz/h, for the isotope's tabulated quadrupole moment Q (Stone, IAEA, INDC(NDS)-0833, 2021). A site's number counts its element's sites in the structure's order.", "Spin–orbit coupling is left out, which can move the gradients at and beside Te. In our tests it moved some heavy elements' by next to nothing, and Bi's in Bi₂Se₃ by over half.", "The remaining notes are on the crystal's structure and ground state.", "A real form can lie above another if it is made at high pressure or temperature. DFT can also misrank two forms, as r²SCAN puts rutile above anatase, and hcp Co above bcc."], "caution": "Some of these results are doubtful; see the notes after them.", "structure": {"cell": {"a": 4.133, "c": 13.736}, "sites": [["Sc", "4f", "1/3", "2/3", 0.6192], ["Te", "2a", 0, 0, 0], ["Te", "2c", "1/3", "2/3", 0.25]], "relaxed_in": "r²SCAN", "starting_structure": "a measured one from the Crystallography Open Database"}, "values": {"sites": {"Sc": {"Vzz_1e21_V_per_m2": -1.03, "asymmetry": 0.0, "Vzz_axis": "along c", "isotope": "45Sc", "quadrupole_coupling_size_MHz": 5.49, "highest_NQR_line_MHz": 1.18}, "Te1": {"Vzz_1e21_V_per_m2": 1.77, "asymmetry": 0.0}, "Te2": {"Vzz_1e21_V_per_m2": 1.08, "asymmetry": 0.0}}}, "ground_state": {"method": "r²SCAN", "program": "dft", "energy_above_hull_meV_per_atom": 19, "magnetic_order": "none"}, "notes_on_the_results": {"notes": ["At Te1 and Te2, a coarser mesh of k-points may change the gradient by up to a quarter, or by 0.04 × 10²¹ V/m² where it is small.", "The remaining notes are on the crystal's structure and ground state.", "The crystal lies 19 meV per atom above another structure of this formula, one from the Materials Project in space group P6_3/mmc too but with its atoms arranged differently."]}, "run_times": {"this_property": ["r²SCAN single point with electric field gradients (8 atoms, 2,400 k-points): 5 s on 16 vCPUs (AMD EPYC).", "r²SCAN single point with electric field gradients (8 atoms, 1,125 k-points): 16 s on 4 vCPUs (AMD EPYC).", "Together these used 2.4 vCPU-minutes."]}}